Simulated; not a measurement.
{"formula": "BaCdCoF6", "space_group": "P-31c", "property": "effective masses", "method": {"name": "r²SCAN+U without spin–orbit coupling or phonons, as the bare bands' conductivity masses, averaged over each edge's carriers at 300 K", "program": "The DFT code and BoltzTraP2 26.3.1"}, "notes": ["A carrier's mass is the harmonic mean over directions.", "The distance to the next band is the least at one k-point, among the states within 0.1 eV of the edge.", "A density-of-states mass is that of one band with both spins which would hold as many carriers.", "The moments are held in their order, which a real crystal may have lost at 300 K. Another order, even of nearly the same energy, can halve or double a heavy mass.", "Values are capped at 50 mₑ. A heavier mass is only rough, and the interpolation's noise can make it far too light.", "These masses can depend strongly on the U, and with the same U two codes differed by a quarter in one of our tests. Real carriers in such a crystal may hop as small polarons, which are left out.", "Coordinates of k are in the reciprocal axes of the conventional cell.", "The remaining notes are on the crystal's structure and ground state.", "In our tests on five chlorides and bromides, the gap in r²SCAN with a U was up to 1.5 eV too narrow. We have tested no fluoride, whose gap may be several eV too narrow.", "r²SCAN+U can choose the wrong magnetic order, or give one to a crystal that really has none."], "caution": "Some of these results are doubtful; see the notes after them.", "structure": {"cell": {"a": 5.664, "c": 10.966}, "sites": [["Ba", "2b", 0, 0, 0], ["Cd", "2c", "1/3", "2/3", 0.25], ["Co", "2d", "2/3", "1/3", 0.25], ["F", "12i", 0.0237, 0.3762, 0.6457]], "relaxed_in": "r²SCAN+U (U = 2.3 eV on Co)", "starting_structure": "a calculated one from the Alexandria database"}, "values": {"electron_mass_mₑ": 0.58, "electron_masses_by_direction_mₑ": {"in the ab plane": 0.56, "along c": 0.63}, "electron_density_of_states_mass_mₑ": 0.39, "effective_density_of_conduction_states_at_300_K_per_cm3": 6.1e+18, "conduction_bottom_at": "Γ", "distance_to_the_next_conduction_band_of_its_spin_eV": 0.47, "distance_to_the_conduction_bottom_of_the_other_spin_eV": 0.06, "hole_mass_mₑ": "over 50", "hole_masses_by_direction_mₑ": {"in the ab plane": "over 50", "along c": "over 50"}, "hole_density_of_states_mass_mₑ": 21, "effective_density_of_valence_states_at_300_K_per_cm3": 2.4e+21, "valence_top_at": "near k = (0.66, −0.33, 0.14)", "distance_to_the_next_valence_band_of_its_spin_eV": 0.0, "distance_to_the_valence_top_of_the_other_spin_eV": 0.87}, "ground_state": {"method": "r²SCAN+U", "program": "dft", "energy_above_hull_meV_per_atom": 52, "magnetic_order": "ferromagnetic", "kind_of_order_is_decided_in_this_method": false}, "notes_on_the_results": {"notes": ["Holes, whose edge lies at a point near k = (0.66, −0.33, 0.14): 78 mₑ in the ab plane and 110 along c, with a harmonic mean of 86. Their density-of-states mass, that of one band with both spins which would hold as many carriers as all their valleys do, is 20.9 mₑ. At the edge's own wavevector, the next band of its spin lies 0.04 eV lower. Among the states within 0.1 eV of the edge, that vertical distance falls to zero. The other spin's edge lies about 0.87 eV lower.", "The remaining notes are on the crystal's structure and ground state.", "The magnetic order is undecided, since the lowest states are too close to rank with confidence."], "on_the_method": {"known_error": "We have no test on magnets or on bands as narrow as its holes', whose masses depend strongly on the functional and the U, and whose real carriers often hop as small polarons."}}, "run_times": {"this_property": ["r²SCAN+U single point with band energies, 6 runs (18 atoms, 196 k-points, spin-polarised): from 21 s (bands at 1 k-point) to 93 s (bands at 320 k-points) on 16 vCPUs (Intel Xeon), summing to 5.2 min.", "BoltzTraP2, band interpolation and Boltzmann transport (18 atoms, 8 bands, 127 irreducible k-points): 5 s on 4 vCPUs (AMD EPYC).", "Together these used 83 vCPU-minutes."]}}